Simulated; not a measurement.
{"formula": "Ba5Nb2O10", "space_group": "Cmc2_1", "property": "spin–orbit splittings at the band edges", "method": {"name": "r²SCAN with spin–orbit coupling", "program": "dft", "known_error": "In our tests on 11 semiconductors with no atom heavier than tellurium, r²SCAN's split-off energies were typically 5% under the measured ones (in Carrier and Wei, arXiv:cond-mat/0403409), while its gaps are usually too narrow, and its spin splittings have had only one test against measurement (Sakano et al., arXiv:1205.3005)."}, "notes": ["The bands, and so the gap, were made self-consistent with spin–orbit coupling, with no atom moved.", "Coordinates of k are in the reciprocal axes of the conventional cell.", "The remaining notes are on the crystal's structure and ground state.", "In a wide-gap oxide of Ti, V, Nb, Ta, Mo or W, the gap in r²SCAN is typically 0 to 15% below the measured edge of absorption, by our tests."], "structure": {"cell": {"a": 6.045, "b": 10.603, "c": 18.197}, "sites": [["Ba", "4a", 0, 0.0038, 0], ["Ba", "4a", 0, 0.0047, 0.2302], ["Ba", "4a", 0, 0.3111, 0.3874], ["Ba", "4a", 0, 0.3245, 0.6139], ["Ba", "4a", 0, 0.3477, 0.8425], ["Nb", "4a", 0, 0.3356, 0.0355], ["Nb", "4a", 0, 0.3407, 0.1967], ["O", "4a", 0, 0.071, 0.366], ["O", "4a", 0, 0.193, 0.1272], ["O", "4a", 0, 0.4769, 0.9734], ["O", "4a", 0, 0.4874, 0.7332], ["O", "8b", 0.2218, 0.407, 0.1109], ["O", "8b", 0.2289, 0.2373, 0.9904], ["O", "8b", 0.2398, 0.2847, 0.2549]], "relaxed_in": "r²SCAN", "starting_structure": "a calculated one from the Alexandria database"}, "values": {"r²SCAN_gap_without_the_coupling_eV": 3.2, "r²SCAN_gap_with_the_coupling_eV": 3.19, "valence_top_at": "near k = (0.17, 0.83, 0)", "conduction_bottom_at": "Γ", "valence_spin_splitting_meV": 7, "conduction_spin_splitting_meV": 0, "conduction_spin_splitting_coefficient_α_eV_Å": "under 0.05"}, "ground_state": {"method": "r²SCAN", "program": "dft", "energy_above_hull_meV_per_atom": 17, "magnetic_order": "none"}, "notes_on_the_results": {"notes": ["Without the coupling, neither edge is a threefold level that lies clear of the other bands, so no split-off energy is given.", "Spins at the valence edge: the band's two branches lie 6.6 meV apart. The edge lies 0.199 Å⁻¹ from the zone-boundary point k = (0, 1, 0), where time reversal makes them meet, and 9.2 meV higher than the band there. That is more than the splitting, so the edge has been moved by something else, and no linear coefficient describes it.", "Spins at the conduction edge: the band's two branches lie within 1 meV of each other. Near Γ they have no splitting that is linear in k, or one with a coefficient under 0.05 eV Å. The fit gives about 0.036, which is too small to be resolved here."]}, "run_times": {"this_property": ["r²SCAN+SOC single point with band energies (34 atoms, 24 k-points, with a search for the band edges over many further k-points): 3.2 min on 16 vCPUs (AMD EPYC)."]}}